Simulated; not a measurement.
{"formula": "TiSi2O6", "space_group": "C2/c", "property": "point defect", "of": {"defect": "Ti vacancy"}, "method": {"name": "HSE06 supercell at one k-point, with the atoms held where r²SCAN left them after a search in PBEsol, and corrected for its size", "program": "VASP 6.6.1, with our DFT code for the band gap and the permittivities, and pydefect 0.10.1 for the correction"}, "notes": ["Charges from +2 to −4 were calculated, in a supercell of 72 atoms whose images lie 9.6 Å apart. There, at one mean-value k-point, away from Γ, VASP relaxed 63 defect structures with PBEsol, and then, with r²SCAN, the best at each charge that the defect held. A relaxation stops, often at its first step in the second functional, once it is predicted to gain under 4 meV more in the first or 8 meV in the second, and that gain is counted. One that runs out of steps may have up to 50 meV left. The size correction (after Kumagai and Oba) uses a static permittivity of 7.9 to 10.0 by axis.", "Only the nearest neighbours are listed, so longer bonds may be left out.", "The remaining notes are on the crystal's structure and ground state.", "In a wide-gap oxide of Ti, V, Nb, Ta, Mo or W, the gap in r²SCAN is typically 0 to 15% below the measured edge of absorption, by our tests."], "caution": "Some of these results are doubtful; see the notes after them.", "values": {"host_band_gap_eV": 5.21, "stable_charges": null, "transition_levels": [{"charges": "+2/+1", "above_valence_band_eV": 0.4, "below_conduction_band_eV": 4.81}, {"charges": "+1/-1", "above_valence_band_eV": null, "below_conduction_band_eV": null}, {"charges": "-1/-2", "above_valence_band_eV": 3.74, "below_conduction_band_eV": 1.48}, {"charges": "-2/-4", "above_valence_band_eV": 3.95, "below_conduction_band_eV": 1.26}]}, "structure": {"cell": {"a": 9.615, "b": 8.729, "c": 5.312, "beta": 109.93}, "sites": [["Ti", "4e", 0, 0.1083, 0.25], ["Si", "8f", 0.2017, 0.4164, 0.2499], ["O", "8f", 0.1166, 0.0697, 0.6332], ["O", "8f", 0.1397, 0.2422, 0.2226], ["O", "8f", 0.1419, 0.4931, 0.9574]], "relaxed_in": "r²SCAN", "starting_structure": "a calculated one from the Materials Project"}, "ground_state": {"method": "r²SCAN", "program": "our DFT code", "energy_above_hull_meV_per_atom": 24, "magnetic_order": "none"}, "notes_on_the_results": {"notes": ["VASP then ran HSE06 on seven of the defect's structures and on the perfect cell, with the atoms held. Those are the states that were stable in r²SCAN or might become so, and the hybrid hasn't tested any other charge. The valence-band top is the perfect cell's highest level, moved by r²SCAN's step from its k-point to the true top, and the gap of 5.2 eV is HSE06's by our DFT code.", "At a charge of 0 it was run only without spin, between two states that have spin. So a lower state there may have been missed, and the level that skips it isn't settled.", "As the Fermi level rises through the gap, the defect's charge seems to go from +2 to +1, then −1, then −2, then −4. (+2/+1) lies 0.40 eV above the valence-band top and 4.81 eV below the conduction-band bottom. (+1/−1) isn't settled, and came out 1.23 eV above the valence-band top and 3.99 eV below the conduction-band bottom. It takes more than one electron at once, but there the charge 0 lies 0.01 eV higher, so near that a negative U isn't shown. (−1/−2) lies 3.74 eV above the valence-band top and 1.48 eV below the conduction-band bottom. (−2/−4) lies 3.95 eV above the valence-band top and 1.26 eV below the conduction-band bottom. It takes more than one electron at once (negative U), and there the charge −3 lies 0.35 eV higher.", "Counting from the valence-band top, the study from r²SCAN's energies, in the same gap, has (+2/+1) at 0.48 eV; (+1/−1) at 1.33 eV; (−1/−2) at 3.61 eV; (−2/−4) at 3.72 eV.", "At a charge of −4, its 6 nearest O (at first 1.82 to 2.13 Å away) move about 0.25 Å outwards. At a charge of −2, one O atom nearby moves 2.0 Å, and then has 1 O at 1.48 Å and 1 Si at 1.69 Å. At a charge of −1, with one unpaired electron and 75% of the atoms' spin on one O, one O atom nearby moves 1.7 Å, and then has 1 O at 1.36 Å. At a charge of +1, with one unpaired electron and 81% of the atoms' spin on two O, one O atom nearby moves 1.8 Å, and then has 2 O at 1.43 Å. At a charge of +2, one O atom nearby moves 1.6 Å, and then has 1 O at 1.23 Å, while one other O atom moves 0.9 Å towards the site.", "At a charge of +1, HSE06 leaves a force of 1.4 eV/Å, net of any in the perfect cell, on an atom, so that state might gain up to some tenths of an eV by relaxing.", "At a charge of +2 at least one starting structure didn't settle, or rearranged the whole cell, and is left out. At a charge of −2 or above, the vacancy's holes can bond the anions around it in many ways. So further starting structures brought those anions together, or moved one towards the empty site. The most promising new structures, if any, were also relaxed in r²SCAN, and count where it finds them clearly lower. A still lower one isn't ruled out.", "The study in r²SCAN has these doubts, which the hybrid hasn't tested. With the Fermi level at the valence-band top, Si on Ti's site and a distant vacancy of Si together cost 4.2 eV less, so there this vacancy may turn into such a pair.", "In the study in r²SCAN, the last hole at a charge of +2 is bound hardly more deeply, if at all, than one that traps itself in the perfect crystal, which gains 0.72 eV with its self-interaction avoided. So it may belong or pass to the host, and that charge may not be stable. In such a compound of Ti, HSE06's gap may be too wide as well as too narrow, and the levels' depths err with it."], "on_the_method": {"known_error": "This sort of defect wasn't checked systematically, but donors' levels deeper than 0.1 eV were 0.3 eV from measured ones on average, and anion vacancies' 0.5 eV."}}, "run_times": {"this_property": ["Our DFT code, r²SCAN single point (18 atoms, 48 k-points): 3 s on 16 vCPUs (AMD EPYC).", "Our DFT code, HSE06 single point with band energies (18 atoms, 30 k-points, bands at 3 k-points): 72 s on 16 vCPUs (Intel Xeon).", "Our DFT code, r²SCAN single point with band energies (18 atoms, 96 k-points, bands at 4 k-points): 2 s on one H100 GPU.", "Our DFT code, r²SCAN DFPT Γ-point phonons, permittivity and Born charges with their ground state (18 atoms, 48 k-points, further k-points of its own for the field's response): 4 s on one H100 GPU.", "pydefect, finite-size charge corrections, 62 runs: 2 to 4 s each on 4 vCPUs, summing to 2.6 min.", "Its runs, timed or not, include those on the perfect crystal, and the semilocal search for the defect's structures."]}}